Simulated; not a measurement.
{"formula": "Y5Ag2In", "space_group": "I4/mcm", "property": "electric field gradients and quadrupole couplings", "method": {"name": "r²SCAN", "program": "dft", "known_error": "In our tests on 74 crystals, none a known magnet or with a U, 83 quadrupole couplings lay typically 10% from the measured ones, but small ones can be far off, and in four salts with nearly degenerate d orbitals Fe's Mössbauer splittings were mostly 1.6 to 3 times too large."}, "notes": ["The gradients are for atoms at rest. Vzz is the tensor's principal value of largest size. A coupling is the size of eQVzz/h, for the isotope's tabulated quadrupole moment Q (Stone, IAEA, INDC(NDS)-0833, 2021). A site's number counts its element's sites in the structure's order.", "Spin–orbit coupling is left out, which can move the gradients at and beside In. In our tests it moved some heavy elements' by next to nothing, and Bi's in Bi₂Se₃ by over half.", "The gradients are those of the magnetic state, whose order, uneven filling of the orbitals or slight distortion can give a site a gradient or an asymmetry that the structure's symmetry forbids. Where it makes a site's atoms differ, the largest is given. An NQR line leaves out the hyperfine field of that order, which would split it."], "caution": "Some of these results are doubtful; see the notes after them.", "structure": {"cell": {"a": 8.045, "c": 13.483}, "sites": [["Y", "4c", 0, 0, 0], ["Y", "16l", 0.1568, 0.6568, 0.1483], ["Ag", "8h", 0.3678, 0.8678, 0], ["In", "4a", 0, 0, 0.25]], "relaxed_in": "r²SCAN", "starting_structure": "a calculated one from the Alexandria database"}, "values": {"sites": {"Y1": {"Vzz_1e21_V_per_m2": -1.12, "asymmetry": 0.0}, "Y2": {"Vzz_1e21_V_per_m2": 2.96, "asymmetry": 0.37}, "Ag": {"Vzz_1e21_V_per_m2": -4.92, "asymmetry": 0.12}, "In": {"Vzz_1e21_V_per_m2": -0.43, "asymmetry": 0.0, "Vzz_axis": "along c (towards a neighbouring Y)", "isotope": "115In", "quadrupole_coupling_size_MHz": 8.05, "highest_NQR_line_MHz": 1.34}}}, "ground_state": {"method": "r²SCAN", "program": "dft", "energy_above_hull_meV_per_atom": 27, "magnetic_order": "ferromagnetic", "kind_of_order_is_decided_in_this_method": false}, "notes_on_the_results": {"notes": ["At In, a coarser mesh of k-points changes the gradient by 11%.", "By Löwdin's projections, In's p orbital along the axis of Vzz holds 0.99 electrons, and the two across it 0.97 each on average. These counts move charge from anions to cations, so they compare only between sites with like neighbours, and to about 0.03 electron. In our tests an imbalance of under 0.2 electron followed the gradient poorly.", "At Y1, Y2 and Ag, a coarser mesh of k-points may change the gradient by up to a quarter, or by 0.04 × 10²¹ V/m² where it is small.", "The remaining notes are on the crystal's structure and ground state.", "The magnetic order is undecided, since the lowest states are too close to rank with confidence. DFT often gives a metal weak moments that the real one lacks, so this one's may not be real."]}, "run_times": {"this_property": ["r²SCAN single point with electric field gradients, 2 runs (16 atoms, spin-polarised): 62 s (200 k-points) and 80 s (432 k-points) on 16 vCPUs (AMD EPYC).", "r²SCAN single point (16 atoms, 200 k-points, spin-polarised): 62 s on 16 vCPUs (AMD EPYC).", "Together these used 54 vCPU-minutes."]}}